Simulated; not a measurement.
{"formula": "Sr4Ca5La", "space_group": "P4/mmm", "property": "electric field gradients and quadrupole couplings", "method": {"name": "r²SCAN", "program": "dft", "known_error": "In our tests on 74 crystals, none a known magnet or with a U, 83 quadrupole couplings lay typically 10% from the measured ones, but small ones can be far off, and in four salts with nearly degenerate d orbitals Fe's Mössbauer splittings were mostly 1.6 to 3 times too large."}, "notes": ["The gradients are for atoms at rest. Vzz is the tensor's principal value of largest size. A coupling is the size of eQVzz/h, for the isotope's tabulated quadrupole moment Q (Stone, IAEA, INDC(NDS)-0833, 2021). A site's number counts its element's sites in the structure's order.", "The gradients are those of the magnetic state, whose order, uneven filling of the orbitals or slight distortion can give a site a gradient or an asymmetry that the structure's symmetry forbids. Where it makes a site's atoms differ, the largest is given. An NQR line leaves out the hyperfine field of that order, which would split it.", "The remaining notes are on the crystal's structure and ground state.", "r²SCAN can give a metal moments that are too large, or that the real one lacks, and can choose the wrong order."], "caution": "Some of these results are doubtful; see the notes after them.", "structure": {"cell": {"a": 4.125, "c": 28.146}, "sites": [["Sr", "2g", 0, 0, 0.1039], ["Sr", "2g", 0, 0, 0.311], ["Ca", "1c", 0.5, 0.5, 0], ["Ca", "2h", 0.5, 0.5, 0.2078], ["Ca", "2h", 0.5, 0.5, 0.4124], ["La", "1b", 0, 0, 0.5]], "relaxed_in": "r²SCAN", "starting_structure": "a calculated one from the Alexandria database"}, "values": {"sites": {"Sr1": {"Vzz_1e21_V_per_m2": -1.11, "asymmetry": 0.0, "isotope": "87Sr", "quadrupole_coupling_size_MHz": 8.19, "highest_NQR_line_MHz": 1.37}, "Sr2": {"Vzz_1e21_V_per_m2": -0.61, "asymmetry": 0.0, "isotope": "87Sr", "quadrupole_coupling_size_MHz": 4.47, "highest_NQR_line_MHz": 0.745}, "Ca1": {"Vzz_1e21_V_per_m2": 0.07, "asymmetry": 0.0, "isotope": "43Ca", "quadrupole_coupling_size_MHz": 0.068, "highest_NQR_line_MHz": 0.015}, "Ca2": {"Vzz_1e21_V_per_m2": 0.01}, "Ca3": {"Vzz_1e21_V_per_m2": 0.34, "asymmetry": 0.0, "isotope": "43Ca", "quadrupole_coupling_size_MHz": 0.338, "highest_NQR_line_MHz": 0.072}, "La": {"Vzz_1e21_V_per_m2": 2.5, "asymmetry": 0.0, "Vzz_axis": "along c", "isotope": "139La", "quadrupole_coupling_size_MHz": 12.4, "highest_NQR_line_MHz": 2.67}}}, "ground_state": {"method": "r²SCAN", "program": "dft", "energy_above_hull_meV_per_atom": 43, "magnetic_order": "ferromagnetic"}, "notes_on_the_results": {"notes": ["At Sr1, Sr2, Ca1, Ca2 and Ca3, a coarser mesh of k-points may change the gradient by up to a quarter, or by 0.04 × 10²¹ V/m² where it is small.", "At Ca2 the asymmetry comes out as 0.00, and 43Ca's coupling and highest NQR line as 0.012 and 0.002 MHz. Only Vzz is given as a value, and it shows only that the gradient is near zero, since in a metal so small a one may be mostly the k-mesh's noise."]}, "run_times": {"this_property": ["r²SCAN single point with electric field gradients, 2 runs (10 atoms, spin-polarised): 76 s (484 k-points) and 2.8 min (784 k-points) on 16 vCPUs (AMD EPYC)."]}}